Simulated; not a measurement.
{"formula": "LiSr2SiO4F", "space_group": "P2_1/m", "property": "spin–orbit splittings at the band edges", "method": {"name": "r²SCAN with spin–orbit coupling", "program": "dft", "known_error": "In our tests on 11 semiconductors with no atom heavier than tellurium, r²SCAN's split-off energies were typically 5% under the measured ones (in Carrier and Wei, arXiv:cond-mat/0403409), while its gaps are usually too narrow, and its spin splittings have had only one test against measurement (Sakano et al., arXiv:1205.3005)."}, "notes": ["The bands, and so the gap, were made self-consistent with spin–orbit coupling, with no atom moved.", "The crystal has an inversion, which with time reversal keeps every level twofold, so no band's spins are split.", "Coordinates of k are in the reciprocal axes of the conventional cell.", "The remaining notes are on the crystal's structure and ground state.", "The gap in r²SCAN is typically 20 to 30% too narrow, by our tests."], "values": {"r²SCAN_gap_without_the_coupling_eV": 5.79, "r²SCAN_gap_with_the_coupling_eV": 5.79, "valence_top_at": "near k = (0.33, 0, 0.17)", "conduction_bottom_at": "Γ", "valence_spin_splitting_meV": 0, "valence_spin_splitting_coefficient_α_eV_Å": 0, "conduction_spin_splitting_meV": 0, "conduction_spin_splitting_coefficient_α_eV_Å": 0}, "structure": {"cell": {"a": 6.547, "b": 5.402, "c": 6.936, "beta": 112.52}, "sites": [["Li", "2e", 0.148, 0.25, 0.8813], ["Sr", "2e", 0.1601, 0.25, 0.3732], ["Sr", "2e", 0.6355, 0.25, 0.8996], ["Si", "2e", 0.6546, 0.25, 0.3347], ["O", "2e", 0.4032, 0.25, 0.1563], ["O", "2e", 0.6601, 0.25, 0.5693], ["O", "4f", 0.2233, 0.5069, 0.7115], ["F", "2a", 0, 0, 0]], "relaxed_in": "r²SCAN", "starting_structure": "a calculated one from the Materials Project"}, "ground_state": {"method": "r²SCAN", "program": "dft", "energy_above_hull_meV_per_atom": 5, "magnetic_order": "none"}, "notes_on_the_results": {"notes": ["Without the coupling, neither edge is a threefold level that lies clear of the other bands, so no split-off energy is given."]}, "run_times": {"this_property": ["r²SCAN+SOC single point with band energies (18 atoms, 48 k-points, with a search for the band edges over many further k-points): 16 s on 16 vCPUs (AMD EPYC)."]}}